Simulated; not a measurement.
{"formula": "Zr5CSb3", "space_group": "P6_3/mcm", "property": "relaxed structure and formation energy", "method": {"name": "r²SCAN", "program": "dft", "known_error": "On compounds other than oxides and halides in our tests, it missed measured formation enthalpies by 0.06 eV per atom and volumes by 1.6% on average. Its competing phases and elements may have used one too. Put on one zero, their energies agreed within 0.13 meV per atom in nine of ten, but about one magnetic run in fifty ended in another state."}, "notes": ["A learned potential took the relaxation's first steps, and DFT finished it. No distortion of lower symmetry was looked for, except any that an order of spins or orbitals brings, so the crystal may be unstable against one.", "The values with spin–orbit coupling rest on a further run, with no atom moved. All the others leave it out.", "The hull is built from a list of measured and predicted phases of these elements, in the same method. Most of those were relaxed by a learned potential and then loosely by DFT, which in a few left the potential's cell as it was.", "In our tests the cohesive energies of 22 transition metals missed by 0.4 eV per atom on average, and a compound carries its elements' errors in proportion.", "The states at the Fermi level are averaged over about 0.1 eV.", "A label such as Zr1 counts that element's sites, in the structure's order.", "The formation energy is relative to ω-Zr (lower in r²SCAN than its usual form), graphite and rhombohedral Sb.", "Our list of phases has no other structure of this formula, so none was compared."], "structure": {"cell": {"a": 8.406, "c": 5.871}, "sites": [["Zr", "4d", "1/3", "2/3", 0], ["Zr", "6g", 0.2202, 0, 0.25], ["C", "2b", 0, 0, 0], ["Sb", "6g", 0.5958, 0, 0.25]], "relaxed_in": "r²SCAN", "before_relaxation": {"source": "a calculated one from the Materials Project", "space_group": "P6_3/mcm", "cell": {"a": 8.401, "c": 5.877}, "sites": [["Zr", "4d", "1/3", "2/3", 0], ["Zr", "6g", 0.2205, 0, 0.25], ["C", "2b", 0, 0, 0], ["Sb", "6g", 0.5958, 0, 0.25]]}}, "values": {"formation_energy_eV_per_atom": -0.882, "energy_above_hull_meV_per_atom": 0, "cohesive_energy_eV_per_atom": 5.74, "band_gap_eV": 0.0, "states_at_fermi_level_per_eV_per_atom": 0.69, "unenhanced_sommerfeld_coefficient_mJ_per_K2_per_mol_of_atoms": 1.64, "density_g_per_cm3": 7.7, "volume_Å3_per_atom": 19.96, "magnetic_order": "none", "formation_energy_with_spin_orbit_eV_per_atom": -0.882, "band_gap_with_spin_orbit_eV": 0.0, "states_at_fermi_level_with_spin_orbit_per_eV_per_atom": 0.67, "dimensions_of_bonding": 3, "is_polar": false, "nearest_neighbours_Å": {"Zr–C": 2.36, "Zr–Zr": 2.94, "Zr–Sb": 2.95}, "neighbours": {"Zr1": "8 Zr (2 at 2.94 and 6 at 3.68 Å) and 6 Sb at 2.95 Å", "Zr2": "2 C at 2.36 Å (77° apart), 5 Sb (2 at 2.95, 1 at 3.16 and 2 at 3.32 Å) and 10 Zr (2 at 3.21, 4 at 3.47 and 4 at 3.68 Å)", "C": "6 Zr at 2.36 Å [CZr₆ octahedron, angles 85 to 95°]", "Sb": "9 Zr (6 at 2.95, 1 at 3.16 and 2 at 3.32 Å) and 2 Sb at 3.35 Å"}, "lowest_mixture_of_other_formulas": [{"formula": "Zr10Sb7", "space_group": "P-31m", "share_of_atoms": 0.63, "formation_energy_eV_per_atom": -0.831, "structure_is_from": "our own calculations"}, {"formula": "Zr3C2Sb", "space_group": "P6_3/mmc", "share_of_atoms": 0.333, "formation_energy_eV_per_atom": -0.952, "structure_is_from": "OQMD"}, {"formula": "ZrSb", "space_group": "Cmcm", "share_of_atoms": 0.037, "formation_energy_eV_per_atom": -0.814, "structure_is_from": "the Materials Project"}], "energy_above_that_mixture_meV_per_atom": -11}, "notes_on_the_results": {"notes": ["The relaxed crystal is itself among the listed phases, one from the Materials Project, and the Materials Project or the COD lists a sample in its space group.", "No lower state came from starting with parallel or opposed spins."]}, "run_times": {"relaxation_and_ground_state": ["r²SCAN single point, 2 runs (18 atoms): 16 s (150 k-points, light settings) and 20 s (36 k-points, spin-polarised) on 4 vCPUs (AMD EPYC).", "r²SCAN single point, 10 runs (18 atoms): from 8 s (324 k-points) to 46 s (150 k-points, spin-polarised, light settings) on 16 vCPUs (AMD EPYC), summing to 3.2 min.", "r²SCAN relaxation (18 atoms, 175 k-points, 5 steps): 12 s on 16 vCPUs (AMD EPYC).", "r²SCAN single point with band energies (18 atoms, 175 k-points, bands at 78 k-points): 15 s on 16 vCPUs (AMD EPYC).", "r²SCAN single point with density of states (18 atoms, 80 k-points, 640-point k-mesh for the density of states): 10 s on 16 vCPUs (AMD EPYC).", "r²SCAN+SOC single point with density of states (18 atoms, 80 k-points, 640-point k-mesh for the density of states): 37 s on 16 vCPUs (AMD EPYC).", "Together these used 74 vCPU-minutes."]}}